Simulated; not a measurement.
{"series": "The ions of Zr(OMe2)X4, in the gas", "what_changes": "the ligand X", "about": "These values are gathered from the members' own records, and the series may have further members that aren't given here. A pair of members is compared in the methods that have both. The methods disagree on it if two put it in opposite orders, each by more than any stated margin, and it's otherwise too close to tell if one is within that margin. Signs are counted likewise. A percentage is null where the mean size is within the margin. Agreement between methods doesn't show that they're right.", "quantities": [{"quantity": "the vertical ionisation energy, in eV", "methods_and_checks": ["Single points in PySCF, in a triple-zeta basis with diffuse functions (quadruple zeta for CCSD(T)), on ωB97X-D3(BJ) structures, with a shared spin–orbit shift and, unless the value is vertical, zero-point energy. A member may never have been made. The check that follows covers only the members that are marked as within it. On 24 measured vertical ionisation energies of transition metals' compounds (d⁰ and d¹⁰ halides and oxides, metallocenes and two carbonyls), ωB97M-V is off by a mean of 0.22 eV (2.3%), which passes the limit of 5% that was set beforehand, as do its trends."], "members": [{"member": "ZrF4(OMe2) (X = F)", "ωB97M-V": 11.66, "PBE0-D3(BJ)": 11.44, "r²SCAN-D4": 11.11, "B2GP-PLYP-D3(BJ)": 11.77}, {"member": "ZrCl4(OMe2) (X = Cl)", "ωB97M-V": 10.97, "PBE0-D3(BJ)": 10.52, "r²SCAN-D4": 10.14, "B2GP-PLYP-D3(BJ)": 10.91}, {"member": "Zr(OMe)4(OMe2) (X = OMe, methoxo)", "ωB97M-V": 9.26, "PBE0-D3(BJ)": 8.69, "r²SCAN-D4": 8.21, "B2GP-PLYP-D3(BJ)": 9.09}], "agreement": {"margin": 0.05, "all methods": {"on_each_member's_sign": {"agree": 3, "disagree": 0}, "on_each_pair's_order": {"agree": 3, "disagree": 0}}, "PBE0-D3(BJ) against ωB97M-V": {"on_each_member's_sign": {"agree": 3, "disagree": 0}, "on_each_pair's_order": {"agree": 3, "disagree": 0}, "mean_difference": -0.413, "mean_absolute_difference_as_percent_of_the_mean_size": 3.9, "mean_absolute_difference_in_changes_between_members_as_percent_of_their_mean_size": 14.6}, "r²SCAN-D4 against ωB97M-V": {"on_each_member's_sign": {"agree": 3, "disagree": 0}, "on_each_pair's_order": {"agree": 3, "disagree": 0}, "mean_difference": -0.81, "mean_absolute_difference_as_percent_of_the_mean_size": 7.6, "mean_absolute_difference_in_changes_between_members_as_percent_of_their_mean_size": 20.8}, "B2GP-PLYP-D3(BJ) against ωB97M-V": {"on_each_member's_sign": {"agree": 3, "disagree": 0}, "on_each_pair's_order": {"agree": 3, "disagree": 0}, "mean_difference": -0.04, "mean_absolute_difference_as_percent_of_the_mean_size": 1.1, "mean_absolute_difference_in_changes_between_members_as_percent_of_their_mean_size": 11.7}}}, {"quantity": "the adiabatic ionisation energy, in eV", "methods_and_checks": ["Single points in PySCF, in a triple-zeta basis with diffuse functions (quadruple zeta for CCSD(T)), on ωB97X-D3(BJ) structures, with a shared spin–orbit shift and, unless the value is vertical, zero-point energy. A member may never have been made. Each ion has the lowest form that any start reached. Other isomers weren't searched for, and may lie lower. The check that follows covers only the members that are marked as within it. On 23 measured adiabatic ionisation energies of transition metals' compounds (small oxides, carbonyls, Cp compounds and three monofluorides), ωB97M-V is off by a mean of 0.22 eV (2.9%), which passes the limit of 5% that was set beforehand, as do its trends."], "members": [{"member": "ZrF4(OMe2) (X = F)", "note": "ZrF4(OMe2)⁺ has 1 stretched or broken Zr–O bond (4.31 Å). Without the long bond, its pieces are ZrF4 (Hirshfeld charge +0.10) and C2H6O (Hirshfeld charge +0.90). So this value isn't comparable with an intact ion's.", "ωB97M-V": 10.32, "PBE0-D3(BJ)": 10.06, "r²SCAN-D4": 10.01, "B2GP-PLYP-D3(BJ)": 10.46}, {"member": "ZrCl4(OMe2) (X = Cl)", "ωB97M-V": 9.81, "PBE0-D3(BJ)": 9.62, "r²SCAN-D4": 9.58, "B2GP-PLYP-D3(BJ)": 9.76}, {"member": "Zr(OMe)4(OMe2) (X = OMe, methoxo)", "ωB97M-V": 8.08, "PBE0-D3(BJ)": 7.91, "r²SCAN-D4": 7.83, "B2GP-PLYP-D3(BJ)": 8.09}], "agreement": {"margin": 0.05, "all methods": {"on_each_member's_sign": {"agree": 3, "disagree": 0}, "on_each_pair's_order": {"agree": 3, "disagree": 0}}, "PBE0-D3(BJ) against ωB97M-V": {"on_each_member's_sign": {"agree": 3, "disagree": 0}, "on_each_pair's_order": {"agree": 3, "disagree": 0}, "mean_difference": -0.207, "mean_absolute_difference_as_percent_of_the_mean_size": 2.2, "mean_absolute_difference_in_changes_between_members_as_percent_of_their_mean_size": 4.0}, "r²SCAN-D4 against ωB97M-V": {"on_each_member's_sign": {"agree": 3, "disagree": 0}, "on_each_pair's_order": {"agree": 3, "disagree": 0}, "mean_difference": -0.263, "mean_absolute_difference_as_percent_of_the_mean_size": 2.8, "mean_absolute_difference_in_changes_between_members_as_percent_of_their_mean_size": 3.6}, "B2GP-PLYP-D3(BJ) against ωB97M-V": {"on_each_member's_sign": {"agree": 3, "disagree": 0}, "on_each_pair's_order": {"agree": 3, "disagree": 0}, "mean_difference": 0.0333, "mean_absolute_difference_as_percent_of_the_mean_size": 0.7, "mean_absolute_difference_in_changes_between_members_as_percent_of_their_mean_size": 8.5}}}, {"quantity": "the adiabatic electron affinity, in eV", "methods_and_checks": ["Single points in PySCF, in a triple-zeta basis with diffuse functions (quadruple zeta for CCSD(T)), on ωB97X-D3(BJ) structures, with a shared spin–orbit shift and, unless the value is vertical, zero-point energy. A member may never have been made. Each ion has the lowest form that any start reached. Other isomers weren't searched for, and may lie lower. The check that follows covers only the members that are marked as within it. On 36 measured adiabatic electron affinities of transition metals' compounds (mostly oxides and carbonyls, with only two halides), ωB97M-V is off by a mean of 0.20 eV (9.8%), which passes the limit of 12% that was set beforehand, as do its trends."], "members": [{"member": "ZrF4(OMe2) (X = F)", "note": "In ωB97M-V the anion lies above the neutral and a free electron, so it's at best metastable.", "ωB97M-V": -0.08, "PBE0-D3(BJ)": -0.08, "r²SCAN-D4": -0.04, "B2GP-PLYP-D3(BJ)": -0.14}, {"member": "ZrCl4(OMe2) (X = Cl)", "ωB97M-V": 1.39, "PBE0-D3(BJ)": 1.25, "r²SCAN-D4": 1.14, "B2GP-PLYP-D3(BJ)": 1.16}, {"member": "Zr(OMe)4(OMe2) (X = OMe, methoxo)", "note": "Zr(OMe)4(OMe2)⁻ has 1 stretched or broken C–H bond (4.53 Å), 1 stretched or broken C–O bond (3.67 Å) and 1 new C–H contact at a bonding distance (1.10 Å). Without the long bonds, its pieces are C5H14O5Zr (Hirshfeld charge -0.96) and CH4 (Hirshfeld charge -0.04). So this value isn't comparable with an intact ion's.", "ωB97M-V": 1.02, "PBE0-D3(BJ)": 1.06, "r²SCAN-D4": 1.27, "B2GP-PLYP-D3(BJ)": 1.0}], "agreement": {"margin": 0.05, "all methods": {"on_each_member's_sign": {"agree": 2, "disagree": 0, "too_close_to_tell": 1}, "on_each_pair's_order": {"agree": 2, "disagree": 1}}, "PBE0-D3(BJ) against ωB97M-V": {"on_each_member's_sign": {"agree": 3, "disagree": 0}, "on_each_pair's_order": {"agree": 3, "disagree": 0}, "mean_difference": -0.0333, "mean_absolute_difference_as_percent_of_the_mean_size": 7.2, "mean_absolute_difference_in_changes_between_members_as_percent_of_their_mean_size": 12.2}, "r²SCAN-D4 against ωB97M-V": {"on_each_member's_sign": {"agree": 2, "disagree": 0, "too_close_to_tell": 1}, "on_each_pair's_order": {"agree": 2, "disagree": 1}, "mean_difference": 0.0133, "mean_absolute_difference_as_percent_of_the_mean_size": 21.7, "mean_absolute_difference_in_changes_between_members_as_percent_of_their_mean_size": 34.0}, "B2GP-PLYP-D3(BJ) against ωB97M-V": {"on_each_member's_sign": {"agree": 3, "disagree": 0}, "on_each_pair's_order": {"agree": 3, "disagree": 0}, "mean_difference": -0.103, "mean_absolute_difference_as_percent_of_the_mean_size": 12.4, "mean_absolute_difference_in_changes_between_members_as_percent_of_their_mean_size": 14.3}}}, {"quantity": "the peak of the total cross section for ionisation by electrons, in Å²", "methods_and_checks": ["The binary-encounter-Bethe (BEB) model, on PySCF's Hartree–Fock orbitals with its threshold moved to DFT's ionisation energy, or on G₀W₀'s levels from ωB97X-D3(BJ). Both have core potentials beyond Ne. On 1 measured peak cross section of a transition metal's compound, BEB on Hartree–Fock's levels is off by 0.30 Å² (2.0%), but that is too few to judge."], "members": [{"member": "ZrF4(OMe2) (X = F)", "BEB on Hartree–Fock's levels": 13.3, "BEB on G₀W₀'s levels": 15.8}, {"member": "ZrCl4(OMe2) (X = Cl)", "BEB on Hartree–Fock's levels": 22.4, "BEB on G₀W₀'s levels": 25.5}, {"member": "Zr(OMe)4(OMe2) (X = OMe, methoxo)", "BEB on Hartree–Fock's levels": 28.7, "BEB on G₀W₀'s levels": 33.2}], "agreement": {"BEB on G₀W₀'s levels against BEB on Hartree–Fock's levels": {"on_each_member's_sign": {"agree": 3, "disagree": 0}, "on_each_pair's_order": {"agree": 3, "disagree": 0}, "mean_difference": 3.37, "mean_absolute_difference_as_percent_of_the_mean_size": 15.7, "mean_absolute_difference_in_changes_between_members_as_percent_of_their_mean_size": 13.0}}}, {"quantity": "the mean static electronic polarisability, in Å³", "methods_and_checks": ["ωB97M-V without its VV10 term, in PySCF, with all electrons in x2c-TZVPPall and diffuse functions. The polarisability is the electronic part alone, from the dipole in small static fields. The check that follows covers only the members that are marked as within it. On 16 measured polarisabilities (of hydrides, halides, three metallocenes and OsO4), ωB97M-V is off by a mean of 0.31 Å³ (3.6%), which passes the limit of 6% that was set beforehand, as do its trends."], "members": [{"member": "ZrF4(OMe2) (X = F)", "ωB97M-V": 9.98}, {"member": "ZrCl4(OMe2) (X = Cl)", "ωB97M-V": 19.0}, {"member": "Zr(OMe)4(OMe2) (X = OMe, methoxo)", "ωB97M-V": 21.4}]}]}